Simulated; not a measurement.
{"formula": "CdCl2", "space_group": "P-3m1", "property": "one free layer's structure and bands, and the energy to peel it off the crystal", "method": {"name": "r²SCAN+rVV10, with HSE06 for the gap that is marked so", "program": "dft", "known_error": "In our tests its exfoliation energies lay within the wide scatter of measurements for three crystals and 35% under the one measurement for a fourth, the gaps of 11 monolayers were on average a fifth narrower than tunnelling spectra give on a substrate (which itself narrows them), and the ionisation energies of three dichalcogenides were within 0.15 eV of the usual values on a substrate, so that with the narrow gaps their affinities came out 0.4 to 0.6 eV too large, while wide-gap BN's ionisation energy was 1.5 eV too small. Those tests were all without HSE06."}, "notes": ["The layer's values leave out spin–orbit coupling.", "The shortest contact between the crystal's layers is Cl–Cl.", "The layer was relaxed with about 14 Å of vacuum between its images, keeping its symmetry, and wasn't tested for distortions or unstable vibrations. Its cell is converged to about 0.3% by its stress, with any steps made between relaxations in fixed cells.", "The space group and the ground state are the bulk crystal's, as are the sizes of the errors in the later notes, though their warnings about the method hold for the layer too.", "The remaining notes are on the crystal's structure and ground state.", "The gap of a halide in r²SCAN+rVV10 is typically 25 to 35% too narrow, by our tests."], "caution": "Some of these results are doubtful; see the notes after them.", "values": {"exfoliation_energy_meV_per_Å2": 11.9, "exfoliation_energy_meV_per_atom": 50, "exfoliation_energy_from_a_better_stacking_meV_per_Å2": 12.2, "layer_band_gap_eV": 4.69, "layer_gap_is_direct": true, "layer_valence_top_at": "Γ", "layer_conduction_bottom_at": "Γ", "layer_band_gap_hse06_eV": 5.45, "layer_ionisation_energy_eV": 8.35, "layer_electron_affinity_eV": 3.66, "layer_magnetic_order": "none", "layer_thickness_between_outermost_nuclei_Å": 2.89, "layer_strain_when_freed_percent": -0.2, "layer_spacing_in_the_crystal_Å": 5.83, "shortest_contact_between_layers_Å": 3.69}, "structure": {"free_layer": {"layer_group_in_its_standard_setting": "p-3m1", "cell": {"a": 3.822, "b": 3.822, "gamma": 120.0}, "columns": ["element", "x", "y", "height_Å"], "atoms": [["Cd", 0.0, 0.0, 0.0], ["Cl", 0.6667, 0.3333, -1.446], ["Cl", 0.3333, 0.6667, 1.446]], "relaxed_in": "r²SCAN+rVV10"}, "bulk_crystal": {"cell": {"a": 3.829, "c": 5.827}, "sites": [["Cd", "1a", 0, 0, 0], ["Cl", "2d", "1/3", "2/3", 0.2469]], "relaxed_in": "r²SCAN+rVV10", "starting_structure": "a calculated one from the Materials Project"}}, "ground_state": {"method": "r²SCAN+rVV10", "program": "dft", "energy_above_hull_meV_per_atom": 0, "magnetic_order": "none"}, "notes_on_the_results": {"notes": ["By an estimate from runs of rigid layers, the crystal would gain 0.3 meV/Å² by sliding its layers to another stacking.", "Where the edges lie is less sure than the gap, since other valleys may come close.", "In HSE06, by the DFT code, at the same positions and without spin–orbit coupling, the layer's gap is 5.45 eV, direct or nearly so. The crystal's gap in HSE06 is 5.00 eV.", "The remaining notes are on the crystal's structure and ground state.", "The crystal's relaxation began in space group C2/m with 3 atoms in the primitive cell, and ended within 0.03 Å of the higher symmetry of space group P-3m1."]}, "run_times": {"this_property": ["r²SCAN+rVV10 single point, 7 runs (3 atoms): from 4 s (36 k-points, cell with vacuum) to 6 s (180 k-points) on 4 vCPUs (Intel Xeon), summing to 37 s.", "r²SCAN+rVV10 relaxation in a fixed cell, 3 runs (3 atoms, 36 k-points, cell with vacuum, 3 steps): 5 to 6 s each on 4 vCPUs (Intel Xeon), summing to 16 s.", "r²SCAN+rVV10 single point with band energies, 2 runs (3 atoms, 36 k-points, cell with vacuum): 5 s (bands at 6 k-points) and 7 s (bands at 38 k-points) on 4 vCPUs (Intel Xeon).", "HSE06 single point with band energies, 2 runs (3 atoms): 7 s (75 k-points, bands at 4 k-points) and 8 s (36 k-points, bands at 1 k-point, cell with vacuum) on 16 vCPUs (Intel Xeon).", "Together these used 8.3 vCPU-minutes."]}}